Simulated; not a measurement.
{"film": "amorphous InGaZnO₄ of low density (5.24 g/cm³)", "defect": "one N in place of an O", "series": "N atoms in place of O in amorphous InGaZnO₄ of low density (5.24 g/cm³), from site to site", "method": "Plane-wave PAW DFT in our DFT code, at the one k-point (¼, ¼, ¼) and at the film's own fixed lattice. r²SCAN found the structures, with the middle of a smooth cutoff at 330 eV in the searches and then at 540 eV. HSE06, DD-PBE0 and HISS are single points at those structures, at 510 eV. DD-PBE0 has 1/ε∞ = 0.307 of exact exchange, by the film's calculated ε∞, and HISS is a double range-separated hybrid. An even number of electrons was relaxed without spin, and then tested for a lower magnetic state in r²SCAN, but not in the hybrids. \"HSE06, relaxed\" is no single point, but has each structure converged again in HSE06. At each charge DFT relaxed starting structures about the site. Where a first round of those gave a form of the wanted sort, with an even number of electrons, a learned potential proposed more. The lowest form of that sort was taken, which needn't be the lowest in the cell. Where hops were searched, it then settled, step by step, into any lower minimum that it reaches with its charge kept, either over less than 0.2 eV or, if that minimum is no hop away, by a way no higher than its lowest hop. The film wasn't annealed about it. At −1 it's the ion N³⁻ at the chosen O's site, or within 2.5 Å of it. At 0 that N has one hole, and at +1 it's bonded to a neighbouring O, wherever the two then lie. A lone N with two holes, or one that is bonded to several O, wasn't searched. A single hole counts as trapped if two atoms have at least 0.45 of its spin in r²SCAN, by Hirshfeld's moments. r²SCAN tends to spread a hole, and to distort the film too little about it. It may find none where a hybrid would, and the hybrids' single points may bind one too weakly. That, or a missed form, would make the correlation energy U too low. A formation energy has the Fermi level at the same method's conduction edge, counts N from ½N₂ and O from ½O₂ at rest, and has Kumagai and Oba's correction for a charge's images. A level (q/q′) is the Fermi level at which those charges' lowest forms tie. Unless they say otherwise, levels are counted from the same method's conduction edge in the perfect cell, with its atoms at rest, so a positive one is in the band. The valence edge is that cell's highest filled level, and a level under it means that the holes would rather be in the band. Two charges' forms may lie at different places, and what is calculated from both then includes the energy of that move. The edges are from a 2×2×2 mesh through Γ. Electrons that spread over more than a quarter of the atoms are the band's, and give no value. Atoms' charges and spins, lengths and harmonic wavenumbers are r²SCAN's, the last with all but the defect's own atoms held. A free energy adds the ideal gases, those atoms' modes and an O₂'s spin states, less the chosen O's three modes for each O of the film that those atoms include or replace, and no other change in the film's vibrations or edges. To see whether the glass itself had relaxed, each of r²SCAN's forms was undone and relaxed, which can miss a gain. A form one hop away wasn't, and may include one. It's the end of a hop that was recorded, and others may end lower. In, Ga and Zn count as bonded to O, F or N within 2.65, 2.35 and 2.5 Å, and to Cl within 0.35 more. Two anions are bonded within 2.1 Å, or 2.3 with Cl. A metal's count of O leaves out an added O₂. Its bond to O is broken or made if it passes that length by 0.15 Å on both sides. Coordinates are in Å from the middle of the defect's anions, or from the O that has most of a lone hole, as are a form's distances to the chosen site and to other forms. The film's change leaves out any atom that is added or taken out, with its bonds.", "film's_making": "The film is modelled by 8 cubic, periodic and stoichiometric cells of 168 atoms, with no surface and no hydrogen of their own. A learned potential cooled each from a melt, at 10 K/ps from 1,900 to 700 K, in a swollen box that it then released, which left it less dense, with wider voids. r²SCAN relaxed the cells to zero pressure, though a cube keeps a shear stress of about 1 GPa, and aged them: it put a vacancy (neutral, and +2) or a proton at each O, or a hydride beside each metal atom, relaxed, undid that and relaxed again, and kept any form that was over 0.04 eV lower with no O–O or metal–metal bond. A wider search can still find lower ones. A sputtered or ALD film isn't made so, and its structure may differ.", "known_errors": "At 30 sites of ten such defects in three compositions, r²SCAN's search was repeated with up to twice the starts and other random shakes. Of their 55 forms, 51 kept their energy within 0.05 eV. The other four differed by 0.3 to 0.5 eV (20 to 35% of r²SCAN's mean gap), two each way, so a search can miss a lower form. In cells four times as large, relaxed again in r²SCAN at the lower cutoff and with no new search, 55 formation energies moved by 0.13 eV, and 39 levels by 0.12 (root mean squares; both about 9% of that gap). Those of charged added O, of two holes and of two trapped electrons moved by up to 0.5. At the same structures, 16 r²SCAN levels differed in VASP by 0.04 eV, and 47 formation energies by 0.08 (root mean squares; 3 and 6% of that gap). From each method's conduction edge, 27 two-electron levels of added O, and of N, F or Cl in an O's place, lay on average 0.60 eV higher in r²SCAN than in the RPA with G₀W₀'s edge, and 0.42 higher in HSE06 (20 and 14% of G₀W₀'s gap). DD-PBE0's and HISS's differed from the RPA's by 2 and 4% of it (root mean squares).", "lab_check": "No energy or level of this defect in an amorphous film was compared with a measurement, so those and their trends with composition are unchecked. In crystals, the enthalpies of making Zn₃N₂, GaN and InN from their metals' oxides and N₂, with O₂ given off, were compared with measured ones, at 298 K and with r²SCAN's harmonic modes. HSE06's were 8% too low (0.39 eV for each N; a root mean square), which misses our bar of 0.2 eV, DD-PBE0's 8%, r²SCAN's 6% and HISS's 3%. HSE06's changes between metals were off by 22% of the measured changes, within our bar of 50%. In crystalline ZnO, the (0/−1) level's depth under the conduction edge was compared with a measured optical threshold. HSE06's was 45% too shallow (0.95 eV), which misses our bar of 0.3 eV, r²SCAN's 72%, DD-PBE0's 30% and HISS's 27%, though a threshold can overstate a level's depth. There HSE06 puts most of the neutral form's hole on N, as is observed. The level's change between oxides is unchecked. HSE06's gap of amorphous InGaZnO₄ is 21% under measured ones, and DD-PBE0's and HISS's are 8 to 9% over.", "cell": {"atoms": "In24 Ga24 Zn24 O96", "side_Å": 13.49, "film's_density_g/cm³": 5.24}, "site": "cell 6, site 94 (In2Ga), an O that was chosen at random, apart from its cell's others", "that_O_in_the_perfect_film": {"its_metals_(and_how_many_O_each_has)": "Ga at 1.87 Å (5 O), In at 2.11 Å (5 O), In at 2.15 Å (5 O)", "Bader_charge_e": -1.3, "electron's_potential_energy_over_the_mean_at_O_eV": -0.09, "atoms_within_3.5_Å_of_it_xyz": "O 0.00 0.00 0.00; Ga 0.05 1.72 0.72; In -1.99 -0.43 0.54; In 1.49 -1.55 0.06; O -1.93 1.74 0.76; O 2.07 1.90 -0.15; O 1.81 -0.95 2.05; Ga 2.08 1.13 -1.82; O 2.38 -0.68 -1.72; O 0.14 1.70 2.60; O 0.45 1.23 -2.83; O -2.94 0.33 -1.21; O -1.76 -0.66 2.67; O 0.69 -3.16 -0.97; O -0.89 -1.39 -2.95; O -2.18 -2.47 0.87; In 0.19 -0.37 3.41; In -1.69 0.47 -2.97"}, "cell's_gap_eV": {"r²SCAN": 1.4, "HSE06": 2.55, "DD-PBE0": 3.81, "HISS": 3.44, "HSE06, relaxed": 2.63}, "calculated_static_permittivity_in_the_correction": 10.0, "charges": [{"charge": "+1", "starting_structures": "33", "it_is": "N bonded to an O", "bonds": ["O–N at 1.554 Å"], "its_anions": [{"atom": "O", "its_metals_(and_how_many_O_each_has)": "In at 2.13 Å (4 O), In at 2.23 Å (6 O)", "Bader_charge_e": -0.88}, {"atom": "N", "its_metals_(and_how_many_O_each_has)": "Ga at 1.90 Å (3 O), In at 2.19 Å (4 O), In at 2.21 Å (4 O)", "Bader_charge_e": -0.95}], "from_the_chosen_site_Å": 1.13, "film's_change": {"furthest_move": "O by 1.09 Å", "move_over_0.5_Å": "1 O and 1 Zn", "bonds_broken": "2 Zn–O", "bonds_made": "1 Zn–O"}, "atoms_within_3.5_Å_xyz": "O 0.39 -0.29 0.61; N -0.39 0.29 -0.61; In 0.92 -1.41 -1.12; Ga -0.69 2.09 -0.10; In -2.51 -0.18 -0.39; In -0.60 0.05 2.58; O -0.60 2.13 1.78; O -2.47 -0.40 1.75; O 1.86 2.20 -1.22; O -2.61 2.05 -0.14; O 1.87 -0.46 -2.80; O -0.53 -2.03 2.74; O 2.62 -2.27 -0.26; O -2.68 -2.23 -0.09", "its_own_atoms'_wavenumbers_cm⁻¹": [781, 614, 488, 458, 248, 192], "highest_filled_Kohn–Sham_level,_where_it's_over_the_valence_edge_and_lies_at_the_defect,_from_the_conduction_edge_eV": {"HSE06, relaxed": -2.45}, "formation_energy_eV": {"r²SCAN": 5.51, "HSE06": 5.62, "DD-PBE0": 6.18, "HISS": 6.16, "HSE06, relaxed": 5.66}, "of_which_the_images'_correction_in_r²SCAN_eV": 0.12, "to_add_for_a_free_energy_eV": {"against": "1 bar of N₂ and 0.2 bar of O₂"}}, {"charge": "0", "starting_structures": "7, of which 1 shared their charge with a band, or had no bond to hold it and 5 spread the hole over many atoms", "its_anions": [{"atom": "N", "its_metals_(and_how_many_O_each_has)": "Ga at 1.90 Å (3 O), In at 2.17 Å (4 O), In at 2.18 Å (4 O)", "Bader_charge_e": -1.15, "spin": 0.76}], "atoms_with_at_least_0.1_of_the_hole's_spin": [{"atom": "N", "its_metals_(and_how_many_O_each_has)": "Ga at 1.90 Å (3 O), In at 2.17 Å (4 O), In at 2.18 Å (4 O)", "Bader_charge_e": -1.15, "spin": 0.76, "is_the_defect's_own_atom": true}], "from_the_chosen_site_Å": 0.07, "film's_change": {"furthest_move": "O by 0.31 Å"}, "atoms_within_3.5_Å_xyz": "N 0.00 0.00 0.00; Ga -0.17 1.74 0.74; In -2.05 -0.49 0.49; In 1.49 -1.59 -0.05; O 1.72 -0.95 1.98; O -2.10 1.73 0.77; O 2.31 1.90 -0.28; Ga 2.13 1.09 -1.89; O 0.43 1.19 -2.82; O 0.02 1.71 2.60; O 2.40 -0.73 -1.85; O -2.99 0.32 -1.26; O -1.84 -0.70 2.62; O -0.93 -1.40 -2.94; In 0.10 -0.38 3.38; O 0.67 -3.22 -1.03; O -2.27 -2.52 0.84", "formation_energy_eV": {"r²SCAN": 4.58, "HSE06": 4.64, "DD-PBE0": 4.65, "HISS": 4.72, "HSE06, relaxed": 4.64}}, {"charge": "−1", "starting_structures": "25", "it_is": "a nitride ion", "its_anions": [{"atom": "N", "its_metals_(and_how_many_O_each_has)": "Ga at 1.89 Å (3 O), In at 2.18 Å (4 O), In at 2.19 Å (4 O), In at 2.23 Å (4 O)", "Bader_charge_e": -1.56}], "from_the_chosen_site_Å": 0.31, "film's_change": {"furthest_move": "In by 0.96 Å", "move_over_0.5_Å": "1 In and 1 Zn", "bonds_broken": "1 In–O and 1 Zn–O"}, "atoms_within_3.5_Å_xyz": "N 0.00 0.00 0.00; Ga 0.01 1.61 0.98; In -1.89 -0.55 0.93; In 1.53 -1.56 0.19; In -1.07 0.42 -1.91; O -1.91 1.73 1.06; O -2.91 0.16 -0.76; O 0.85 1.16 -2.66; O 1.87 -1.05 2.24; O 2.61 1.80 -0.06; Ga 2.50 0.99 -1.68; O 2.60 -0.84 -1.62; O -0.71 -1.42 -2.81; O 0.29 1.58 2.83; O 0.82 -3.26 -0.78", "its_own_atoms'_wavenumbers_cm⁻¹": [653, 540, 457], "formation_energy_eV": {"r²SCAN": 3.6, "HSE06": 3.27, "DD-PBE0": 2.78, "HISS": 3.04, "HSE06, relaxed": 3.23}, "of_which_the_images'_correction_in_r²SCAN_eV": 0.13, "to_add_for_a_free_energy_eV": {"against": "1 bar of N₂ and 0.2 bar of O₂", "100 °C": -0.05}}], "between_the_charges'_forms_in_r²SCAN_Å": {"+1 and 0": 1.1, "+1 and −1": 1.4, "0 and −1": 0.4}, "levels_from_the_conduction_edge_eV": {"(+1/−1)": {"r²SCAN": -0.95, "HSE06": -1.17, "DD-PBE0": -1.7, "HISS": -1.56, "HSE06, relaxed": -1.21}, "(+1/0)": {"r²SCAN": -0.93, "HSE06": -0.97, "DD-PBE0": -1.53, "HISS": -1.45, "HSE06, relaxed": -1.02}, "(0/−1)": {"r²SCAN": -0.98, "HSE06": -1.37, "DD-PBE0": -1.87, "HISS": -1.68, "HSE06, relaxed": -1.4}}, "those_levels_over_the_valence_edge_eV": {"(+1/−1)": {"r²SCAN": 0.45, "HSE06": 1.38, "DD-PBE0": 2.11, "HISS": 1.88, "HSE06, relaxed": 1.42}, "(+1/0)": {"r²SCAN": 0.48, "HSE06": 1.57, "DD-PBE0": 2.28, "HISS": 2.0, "HSE06, relaxed": 1.61}, "(0/−1)": {"r²SCAN": 0.42, "HSE06": 1.18, "DD-PBE0": 1.94, "HISS": 1.76, "HSE06, relaxed": 1.23}}, "correlation_energy_U,_the_second_electron's_level_less_the_first's_eV": {"r²SCAN": -0.05, "HSE06": -0.4, "DD-PBE0": -0.34, "HISS": -0.23, "HSE06, relaxed": -0.38}, "stablest_of_these_charges_at_the_conduction_edge,_before_any_hop": {"r²SCAN": "−1", "HSE06": "−1", "DD-PBE0": "−1", "HISS": "−1", "HSE06, relaxed": "−1"}, "those_methods_agree_on_it": true, "formation_energy_of_this_site's_bare_vacancy,_before_any_settling_elsewhere,_by_charge_eV": {"+2": {"r²SCAN": 3.65, "HSE06": 3.96, "DD-PBE0": 5.1, "HISS": 5.02, "HSE06, relaxed": 4.03}, "0": {"r²SCAN": 3.49, "HSE06": 3.29, "DD-PBE0": 3.42, "HISS": 3.76, "HSE06, relaxed": 3.29}}, "energy_of_filling_it_from_½N₂,_with_electrons_at_the_conduction_edge_eV": {"from charge 0 to −1": {"r²SCAN": 0.11, "HSE06": -0.01, "DD-PBE0": -0.64, "HISS": -0.72, "HSE06, relaxed": -0.06}, "from charge +2 to −1": {"r²SCAN": -0.05, "HSE06": -0.68, "DD-PBE0": -2.32, "HISS": -1.99, "HSE06, relaxed": -0.8}}, "repeats": [{"method": "r²SCAN in VASP 6.6.1, with its usual PAW potentials (In_d, Ga_d, Zn, O and N), at 600 eV and at the same k-point and structures. Where a filled level lies within 0.5 eV of the conduction edge, the lower of a singlet and a triplet is taken. A charged cell's PBEsol start warns of BRMIX, as it begins from neutral atoms. The gases, the alignment, the gap and the edge are VASP's own, the last two from a run at Γ alone.", "cell's_gap_eV": 1.36, "formation_energy_by_charge_eV": {"+1": 5.5, "−1": 3.6}, "level_(+1/−1)_from_the_conduction_edge_eV": -0.95}], "note_on_the_runs": "A run of rough relaxations has up to four, with the time of all and the steps of the longest.", "run_times": ["rough r²SCAN relaxations of a search, in our DFT code, 26 runs (168 atoms): 103 to 2,045 s each on 4 vCPUs (AMD EPYC, Intel Xeon).", "relaxations with a learned potential, and not DFT, 2 runs (168 atoms): 7 s each on one shared H100.", "r²SCAN relaxation and single point, in our DFT code, 4 runs (168 atoms): 197 to 1,227 s each on 8 vCPUs (AMD EPYC, Intel Xeon).", "single points in HSE06, DD-PBE0, HISS, with the search for lower states, in our DFT code, 3 runs (168 atoms): 45 to 100 s each on one H100.", "HSE06 relaxation and single point, in our DFT code, 3 runs (168 atoms): 24 to 49 s each on one H100.", "r²SCAN force constants by finite differences, in our DFT code, 3 runs (168 atoms): 387 to 1,410 s each on 8 vCPUs (AMD EPYC, Intel Xeon).", "the molecule N₂ in each method, with its modes, in our DFT code (2 atoms): 323 s on 8 vCPUs (Intel Xeon).", "the molecule O₂ in each method, in our DFT code (2 atoms): 46 s on one H200.", "rough r²SCAN relaxations of a search, in our DFT code (168 atoms): 49 s on 8 vCPUs (AMD EPYC).", "single points in HSE06, DD-PBE0, HISS, with the search for lower states, in our DFT code (168 atoms): 39 s on one H200.", "HSE06 relaxation and single point, in our DFT code (168 atoms): 30 s on one H200.", "single points in r²SCAN, HSE06, DD-PBE0, HISS, with the search for lower states, in our DFT code (168 atoms): 127 s on one H200.", "single points in HSE06, with the search for lower states, in our DFT code (168 atoms): 37 s on one H200."]}